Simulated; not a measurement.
{"formula": "RbTiO(PO4)", "space_group": "Pna2_1", "property": "band gap", "method": {"name": "HSE06, without phonons or spin–orbit coupling, but for the values that name the coupling", "program": "dft"}, "notes": ["Coordinates of k are in the reciprocal axes of the conventional cell."], "structure": {"cell": {"a": 12.981, "b": 6.525, "c": 10.551}, "sites": [["Rb", "4a", 0.1064, 0.1912, 0], ["Rb", "4a", 0.1165, 0.7828, 0.2487], ["Ti", "4a", 0.1287, 0.4986, 0.5675], ["Ti", "4a", 0.2466, 0.7622, 0.817], ["P", "4a", 0.0004, 0.3351, 0.3123], ["P", "4a", 0.1799, 0.0029, 0.5602], ["O", "4a", 0.0138, 0.4804, 0.4244], ["O", "4a", 0.0139, 0.5388, 0.6894], ["O", "4a", 0.095, 0.8035, 0.8337], ["O", "4a", 0.0978, 0.203, 0.292], ["O", "4a", 0.1133, 0.1922, 0.5887], ["O", "4a", 0.1141, 0.8136, 0.5301], ["O", "4a", 0.2208, 0.4589, 0.4306], ["O", "4a", 0.2227, 0.5511, 0.6837], ["O", "4a", 0.249, 0.4596, 0.1742], ["O", "4a", 0.2488, 0.5438, 0.9449]], "relaxed_in": "r²SCAN", "starting_structure": "a measured one from the Crystallography Open Database"}, "values": {"band_gap_eV": 4.79, "gap_type": "direct", "valence_top_at": "zone-boundary point k = (0, 0.5, 0.5)", "conduction_bottom_at": "zone-boundary point k = (0, 0.5, 0.5)", "least_direct_gap_eV": 4.79, "band_gap_with_spin_orbit_eV": 4.78}, "measured": ["Measured: optical gap 3.35 eV (along b, polarized transmission).", "Measured: optical gap 3.22 eV (along c, polarized transmission).", "Measured: optical gap 3.44 eV (along a, polarized transmission)."], "ground_state": {"method": "r²SCAN", "program": "dft", "energy_above_hull_meV_per_atom": 0, "band_gap_eV": 3.55, "magnetic_order": "none"}, "notes_on_the_results": {"notes": ["The gap with spin–orbit coupling is HSE06's, less the 0.01 eV that the coupling takes from the gap in r²SCAN on this structure."], "on_the_method": {"known_error": "In our tests on 35 oxides of early transition metals to which it gave over 4 eV, HSE06's gap was always wider than the measured one, mostly an edge of absorption, by 1.0 eV on average."}}, "run_times": {"this_property": ["HSE06 single point with band energies (64 atoms, 8 k-points, bands at 4 k-points): 96 s on 32 vCPUs (Intel Xeon).", "r²SCAN+SOC single point with band energies (64 atoms, 12 k-points, with a search for the band edges over many further k-points): 6.0 min on 16 vCPUs (AMD EPYC).", "Together these used 2.5 vCPU-hours.", "Of these, the runs added for a study of the band edges with spin–orbit coupling (methods run: r²SCAN+SOC) used 97 vCPU-minutes.", "A calculation may also rest on runs that weren't added for it."]}}